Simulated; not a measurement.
{"material": "amorphous SiO₂/largely crystalline HfO₂ with an oxide layer of 75% Mo and 25% Gd", "family": "dipole layers between amorphous silica and largely crystalline hafnia", "design": {"dopant": "Mo", "codopant": "Gd", "share": 25}, "added_cations_1e14_per_cm2": {"Gd": 1.81, "Mo": 5.44}, "method": "Learned potentials made this structure. NEP89 quenched the two films, and PET-MAD relaxed them, and then, with every mass set to 25 u, melted the middle of the stack at 5000 K, held it at 3200 K for 4.5 ps, cooled it to 1400 K in 9 ps and then to 100 K, and relaxed it. r²SCAN in VASP at 420 eV (PAW, Γ point, dipole correction) then relaxed it for up to 12 steps, towards 0.12 eV/Å. Atoms tagged 0 stayed where the potentials put them, and those tagged 2 moved as one body. A threshold shift is the vacuum step of a blank, which is the same stack with a layer of HfO₂, less this stack's. The learned potential is poor for open 4f shells, so it melted Y in place of Gd, and only the DFT relaxation tells the two apart. There Gd is trivalent, with its 4f electrons held in the core, so their levels are left out of the gap. Our DFT code has no PAW file of Eu, Gd or Yb with 4f in the core, so VASP calculated these cells. The undoped ones are our DFT code's.", "check_against_measurements": "This method missed its check: for six elements, differences between mean shifts were 0.32 V off, where 0.25 was allowed and predicting no change gives 0.44. That supports a large change's direction, and not its size. The other quantities are unchecked. Measured with Gd alone, in other stacks: about −0.35 V from a cap of unknown dose, though +0.11 V without the gate's silicon overlayer (Caraveo-Frescas et al., Applied Physics Letters, 2012). No measured shift was compared for Mo.", "limits": "There is no silicon channel, gate metal or fixed charge, and the layer was put at the interface by hand. The potentials have no explicit long-range electrostatics. PET-MAD's energies favour large dipoles more than r²SCAN's do, so it probably exaggerates differences between layers. The slab's free faces can set its gap. The melt's height is fixed by an assumed volume for each oxide, which the added thickness mostly repeats.", "note": "This is one small glass. Its step scatters from glass to glass by 0.6 to 1.2 V, depending on the layer, so only the mean of many is a prediction. A state's shares are of its weight inside VASP's PAW spheres, and another division would give other shares.", "zero_of_the_shifts": "The blank only adds HfO₂ to HfO₂, which should shift nothing, yet its vacuum step lies 0.26 ± 0.05 V from that of the stack with no layer, for an unknown cause. So the zero of these shifts is unsure by about that much, and those from the blank were mostly more negative than the measured ones.", "threshold_shift_of_all_cells_V": {"mean": -0.372, "standard_error": 0.076, "cells": 127, "mean_from_the_stack_with_no_layer": -0.111}, "r2SCAN": {"vacuum_step_hafnia_less_silica_eV": -0.415, "slab_gap_eV": 2.219, "highest_filled_state_shares": {"O": 0.95, "Si": 0.0, "Hf": 0.05, "Mo": 0.0, "Gd": 0.0}, "lowest_empty_state_shares": {"O": 0.26, "Si": 0.0, "Hf": 0.0, "Mo": 0.71, "Gd": 0.03}, "threshold_shift_V": -1.44, "largest_force_left_eV_per_angstrom": 0.118, "dopants": {"Gd": {"effective_coordination_number": 5.83, "oxygen_bond_angstrom": 2.295, "share_of_its_oxygens_on_Si": 0.0, "share_of_its_oxygens_on_Hf": 0.5}, "Mo": {"effective_coordination_number": 3.75, "oxygen_bond_angstrom": 1.776, "share_of_its_oxygens_on_Si": 0.09, "share_of_its_oxygens_on_Hf": 0.3}}, "Si_O_Si_bridges": 47, "oxygens_on_one_Si": 2, "O_O_bonds": 0}, "structure_from_the_learned_potentials": {"cell_angstrom": [10.5, 10.5, 30.0], "elements": "O O O O O O O O O O Si O O Si O Si O Si Si Si O O Si O Si Si O O O O O O O O O Si Si Si Si O O O O Si Si Si Si O O O O O O Si O Si Si Si O Si Si O O O Si O O O O O O O Hf O O Hf O O O Hf Hf O Hf O Hf Hf Hf Hf O Hf O O Hf O O O Hf Hf Hf O O O O O O O O O O O O Hf Hf O Hf Hf O O O Hf O O Hf O O O O O Hf O O O O O O Hf O O Hf O O O O Hf O O O O O O Mo Gd O Mo O O Mo Mo O Mo O O Gd O O O O O O Mo O O O", "tags": "00000010100110011001011100111000000101111111001101010010101110101011111111121122221111221121212211222221111222121122121111112121212212212211222211111111111111111111111111111", "positions_angstrom": [[5.554, 1.892, 6.008], [6.562, 4.452, 5.499], [10.26, 9.547, 7.445], [0.335, 1.472, 8.564], [4.855, 10.169, 7.372], [3.696, 0.195, 5.031], [9.76, 4.392, 11.304], [0.95, 10.071, 5.118], [1.942, 9.385, 12.328], [6.982, 8.707, 7.473], [5.445, 3.518, 6.302], [2.979, 7.184, 12.978], [4.715, 0.921, 11.211], [2.313, 3.588, 5.935], [0.058, 5.784, 7.71], [3.544, 7.123, 9.332], [2.29, 4.867, 12.158], [0.138, 5.9, 6.096], [1.889, 1.726, 8.167], [3.262, 8.482, 12.062], [4.656, 7.613, 8.277], [2.177, 6.9, 8.51], [1.855, 6.023, 13.179], [7.987, 3.709, 9.39], [2.177, 0.62, 5.492], [10.296, 10.442, 8.773], [7.24, 4.212, 11.845], [1.951, 1.255, 11.52], [8.572, 1.993, 11.315], [8.821, 9.131, 5.414], [3.919, 3.954, 5.844], [5.776, 3.847, 7.892], [0.394, 7.495, 5.746], [2.238, 0.575, 7.1], [6.264, 9.827, 5.232], [5.623, 10.074, 11.254], [7.304, 8.705, 5.86], [3.351, 1.682, 10.786], [0.964, 5.951, 9.004], [0.324, 6.439, 12.77], [8.862, 0.002, 9.566], [6.489, 5.763, 9.904], [3.264, 8.218, 10.469], [2.874, 4.603, 10.694], [7.601, 5.665, 5.942], [6.919, 4.729, 8.696], [8.626, 0.395, 11.144], [4.763, 9.121, 12.293], [7.612, 5.646, 7.564], [3.88, 5.744, 10.13], [9.173, 5.46, 5.495], [9.993, 10.474, 11.961], [2.057, 3.175, 7.483], [10.387, 9.056, 5.902], [0.876, 9.866, 9.879], [5.102, 0.3, 5.888], [6.983, 5.765, 11.451], [5.566, 8.991, 8.238], [1.617, 4.599, 9.656], [1.044, 10.38, 11.425], [8.426, 3.522, 10.954], [7.103, 7.134, 5.405], [6.012, 6.415, 12.593], [1.957, 2.213, 5.069], [9.908, 6.011, 11.5], [1.336, 4.87, 5.585], [5.763, 9.443, 9.77], [8.388, 6.592, 11.632], [3.696, 3.247, 10.896], [0.078, 6.643, 10.169], [3.041, 1.452, 9.234], [7.19, 10.315, 11.697], [4.823, 3.038, 19.636], [10.093, 7.002, 19.408], [8.344, 6.946, 21.32], [1.321, 7.236, 23.436], [6.593, 6.974, 19.461], [6.014, 0.882, 16.132], [8.32, 5.871, 24.912], [10.071, 4.571, 24.541], [4.823, 1.987, 23.439], [4.823, 5.868, 24.908], [10.049, 5.55, 20.841], [8.313, 1.722, 21.249], [1.24, 3.077, 19.562], [8.319, 8.132, 19.654], [6.569, 9.82, 24.538], [6.573, 4.575, 24.539], [10.117, 9.493, 18.986], [6.602, 0.336, 20.798], [6.569, 8.348, 23.146], [8.314, 4.424, 21.068], [1.32, 1.986, 23.44], [1.355, 6.956, 21.307], [1.319, 8.676, 24.961], [8.319, 0.618, 24.916], [4.85, 8.188, 19.689], [10.088, 0.398, 20.794], [10.069, 9.822, 24.539], [3.072, 3.097, 23.155], [10.071, 3.098, 23.153], [8.318, 8.677, 24.958], [4.824, 3.428, 24.966], [10.028, 4.199, 19.266], [1.289, 9.707, 20.974], [4.795, 6.952, 21.319], [4.821, 4.445, 21.144], [4.817, 0.618, 24.911], [10.071, 8.347, 23.149], [3.071, 8.349, 23.149], [10.064, 1.714, 19.316], [8.32, 7.236, 23.434], [3.067, 5.543, 20.851], [4.895, 8.184, 17.552], [4.82, 7.236, 23.434], [3.072, 4.571, 24.541], [1.35, 1.735, 21.236], [1.321, 5.867, 24.91], [6.625, 9.453, 19.145], [6.571, 5.521, 20.861], [8.393, 9.693, 20.957], [3.004, 1.609, 19.148], [1.38, 8.172, 19.644], [4.866, 9.711, 21.042], [8.322, 3.428, 24.966], [6.525, 4.151, 19.327], [10.068, 5.819, 22.954], [10.207, 3.422, 15.04], [8.321, 1.985, 23.441], [7.948, 2.76, 17.408], [1.32, 3.425, 24.969], [3.063, 0.57, 22.955], [1.279, 4.449, 21.084], [3.071, 5.82, 22.955], [10.066, 0.569, 22.956], [3.075, 0.342, 20.77], [4.82, 8.676, 24.962], [6.568, 0.57, 22.955], [8.308, 2.998, 19.536], [4.74, 1.724, 21.25], [1.318, 0.617, 24.913], [6.572, 5.82, 22.951], [6.573, 3.098, 23.152], [3.069, 9.823, 24.539], [3.138, 9.416, 19.224], [2.361, 2.712, 15.056], [6.504, 1.654, 19.332], [8.136, 5.399, 17.317], [3.068, 4.114, 19.382], [0.908, 0.414, 16.736], [6.404, 2.582, 16.56], [6.674, 9.479, 16.914], [0.179, 5.762, 16.601], [1.196, 3.903, 15.647], [1.468, 8.303, 17.544], [3.188, 7.353, 15.607], [3.182, 8.446, 16.868], [9.117, 6.505, 16.53], [3.4, 10.032, 16.129], [10.176, 9.709, 17.021], [5.551, 5.932, 15.436], [1.843, 5.373, 14.653], [2.944, 1.578, 16.906], [4.791, 2.953, 17.423], [8.29, 6.378, 14.805], [3.095, 6.935, 19.349], [6.413, 8.43, 14.869], [10.138, 8.495, 15.74], [8.658, 0.058, 16.797], [6.528, 6.764, 14.376], [8.42, 8.003, 17.5], [1.437, 3.271, 17.386], [6.506, 3.435, 15.106]]}, "structure_after_r2SCAN": {"cell_angstrom": [10.5, 10.5, 30.0], "elements": "O O O O O O O O O O Si O O Si O Si O Si Si Si O O Si O Si Si O O O O O O O O O Si Si Si Si O O O O Si Si Si Si O O O O O O Si O Si Si Si O Si Si O O O Si O O O O O O O Hf O O Hf O O O Hf Hf O Hf O Hf Hf Hf Hf O Hf O O Hf O O O Hf Hf Hf O O O O O O O O O O O O Hf Hf O Hf Hf O O O Hf O O Hf O O O O O Hf O O O O O O Hf O O Hf O O O O Hf O O O O O O Mo Gd O Mo O O Mo Mo O Mo O O Gd O O O O O O Mo O O O", "tags": "00000010100110011001011100111000000101111111001101010010101110101011111111121122221111221121212211222221111222121122121111112121212212212211222211111111111111111111111111111", "positions_angstrom": [[5.554, 1.892, 6.008], [6.562, 4.452, 5.499], [10.26, 9.547, 7.445], [0.335, 1.472, 8.564], [4.855, 10.169, 7.372], [3.696, 0.195, 5.031], [9.74, 4.437, 11.343], [0.95, 10.071, 5.118], [1.939, 9.407, 12.33], [6.982, 8.707, 7.473], [5.445, 3.518, 6.302], [2.973, 7.207, 12.971], [4.705, 0.939, 11.197], [2.313, 3.588, 5.935], [0.058, 5.784, 7.71], [3.536, 7.139, 9.339], [2.239, 4.909, 12.193], [0.138, 5.9, 6.096], [1.889, 1.726, 8.167], [3.256, 8.505, 12.058], [4.656, 7.613, 8.277], [2.168, 6.915, 8.516], [1.812, 6.084, 13.204], [7.987, 3.729, 9.41], [2.177, 0.62, 5.492], [10.296, 10.442, 8.773], [7.218, 4.259, 11.852], [1.935, 1.275, 11.522], [8.565, 2.023, 11.327], [8.821, 9.131, 5.414], [3.919, 3.954, 5.844], [5.776, 3.847, 7.892], [0.394, 7.495, 5.746], [2.238, 0.575, 7.1], [6.264, 9.827, 5.232], [5.619, 10.096, 11.248], [7.304, 8.705, 5.86], [3.339, 1.707, 10.799], [0.954, 5.964, 9.01], [0.295, 6.526, 12.757], [8.863, 0.025, 9.571], [6.463, 5.77, 9.885], [3.263, 8.256, 10.461], [2.842, 4.632, 10.737], [7.601, 5.665, 5.942], [6.919, 4.729, 8.696], [8.619, 0.424, 11.148], [4.756, 9.148, 12.289], [7.612, 5.646, 7.564], [3.849, 5.772, 10.169], [9.173, 5.46, 5.495], [9.983, 10.497, 11.965], [2.057, 3.175, 7.483], [10.387, 9.056, 5.902], [0.872, 9.872, 9.886], [5.102, 0.3, 5.888], [6.95, 5.807, 11.435], [5.566, 8.991, 8.238], [1.602, 4.615, 9.672], [1.033, 10.398, 11.433], [8.414, 3.557, 10.983], [7.103, 7.134, 5.405], [5.95, 6.492, 12.523], [1.957, 2.213, 5.069], [9.879, 6.063, 11.503], [1.336, 4.87, 5.585], [5.767, 9.458, 9.766], [8.355, 6.637, 11.606], [3.659, 3.272, 10.938], [0.059, 6.666, 10.161], [3.034, 1.477, 9.244], [7.182, 10.345, 11.694], [4.68, 3.163, 19.664], [9.95, 7.136, 19.428], [8.209, 7.063, 21.325], [1.181, 7.34, 23.434], [6.459, 7.091, 19.496], [5.922, 1.079, 16.178], [8.18, 5.975, 24.91], [9.931, 4.675, 24.539], [4.683, 2.091, 23.438], [4.683, 5.972, 24.907], [9.912, 5.674, 20.857], [8.159, 1.83, 21.257], [1.106, 3.196, 19.606], [8.166, 8.243, 19.666], [6.429, 9.924, 24.536], [6.433, 4.679, 24.537], [9.985, 9.622, 18.972], [6.456, 0.457, 20.8], [6.429, 8.451, 23.145], [8.18, 4.55, 21.088], [1.18, 2.089, 23.439], [1.214, 7.07, 21.308], [1.179, 8.78, 24.96], [8.178, 0.722, 24.914], [4.718, 8.297, 19.724], [9.949, 0.512, 20.82], [9.928, 9.926, 24.538], [2.932, 3.201, 23.153], [9.931, 3.201, 23.151], [8.178, 8.781, 24.957], [4.684, 3.532, 24.964], [9.893, 4.323, 19.304], [1.144, 9.828, 20.964], [4.649, 7.06, 21.325], [4.681, 4.567, 21.147], [4.677, 0.722, 24.909], [9.931, 8.451, 23.147], [2.93, 8.452, 23.147], [9.933, 1.838, 19.363], [8.18, 7.339, 23.432], [2.924, 5.658, 20.864], [4.765, 8.185, 17.597], [4.68, 7.34, 23.433], [2.932, 4.675, 24.54], [1.216, 1.847, 21.254], [1.181, 5.971, 24.908], [6.462, 9.565, 19.163], [6.435, 5.63, 20.878], [8.255, 9.816, 20.934], [2.851, 1.729, 19.176], [1.242, 8.287, 19.662], [4.732, 9.83, 21.057], [8.181, 3.532, 24.964], [6.398, 4.259, 19.354], [9.928, 5.923, 22.952], [10.043, 3.536, 15.014], [8.181, 2.089, 23.439], [7.904, 2.894, 17.483], [1.18, 3.529, 24.967], [2.923, 0.674, 22.953], [1.14, 4.571, 21.099], [2.931, 5.924, 22.953], [9.926, 0.673, 22.954], [2.94, 0.453, 20.789], [4.68, 8.78, 24.96], [6.428, 0.674, 22.953], [8.193, 3.123, 19.581], [4.597, 1.834, 21.254], [1.178, 0.721, 24.912], [6.432, 5.924, 22.95], [6.433, 3.202, 23.15], [2.929, 9.927, 24.538], [3.016, 9.526, 19.25], [2.18, 2.818, 15.06], [6.344, 1.766, 19.325], [7.908, 5.569, 17.255], [2.923, 4.233, 19.408], [0.78, 0.477, 16.695], [6.321, 2.754, 16.687], [6.481, 9.609, 16.913], [-0.011, 5.837, 16.598], [1.02, 4.01, 15.666], [1.337, 8.411, 17.569], [3.034, 7.559, 15.572], [3.066, 8.537, 16.932], [8.958, 6.65, 16.504], [3.408, 10.152, 16.278], [10.025, 9.806, 17.034], [5.362, 6.034, 15.344], [1.736, 5.474, 14.692], [2.836, 1.71, 16.915], [4.656, 3.106, 17.476], [8.125, 6.505, 14.767], [2.948, 7.058, 19.367], [6.214, 8.546, 14.835], [9.968, 8.522, 15.786], [8.521, 0.163, 16.763], [6.376, 6.886, 14.326], [8.251, 8.126, 17.526], [1.248, 3.393, 17.406], [6.444, 3.615, 15.236]]}, "run_times": ["melt and quench of 2 cells with the learned potential PET-MAD, 64 runs (173 atoms): 2,677 to 6,083 s each on 4 vCPUs (AMD EPYC, Intel Xeon).", "r²SCAN relaxation in VASP, 128 runs (173 atoms): 1,698 to 10,120 s each on 16 vCPUs (AMD EPYC, Intel Xeon).", "HSE06 single point in VASP, 4 runs (173 atoms): 1,449 to 2,208 s each on 16 vCPUs (AMD EPYC, Intel Xeon)."]}